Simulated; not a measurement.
{"formula": "C16H30CrO4P2", "space_group": "P-1", "property": "band gap", "method": {"name": "HSE06, without phonons or spin–orbit coupling, but for the values that name the coupling", "program": "dft", "known_error": "In our tests on crystals of molecules or rare-gas atoms, HSE06's gap was 2 to 4.6 eV narrower than our G₀W₀'s and 3.8 narrower than one measured band gap, though 0.3 above one edge of absorption."}, "notes": ["Coordinates of k are in the reciprocal axes of the conventional cell."], "structure": {"cell": {"a": 7.323, "b": 7.515, "c": 9.07, "alpha": 108.55, "beta": 96.24, "gamma": 91.55}, "sites": [["Cr", "1a", 0, 0, 0], ["H", "2i", 0.0139, 0.2243, 0.4014], ["H", "2i", 0.0844, 0.7525, 0.2812], ["H", "2i", 0.1063, 0.404, 0.3436], ["H", "2i", 0.122, 0.9456, 0.4568], ["H", "2i", 0.2174, 0.4611, 0.6245], ["H", "2i", 0.2619, 0.7549, 0.4307], ["H", "2i", 0.3032, 0.237, 0.583], ["H", "2i", 0.3024, 0.39, 0.0479], ["H", "2i", 0.3502, 0.5167, 0.2488], ["H", "2i", 0.3859, 0.8342, 0.2049], ["H", "2i", 0.4069, 0.4077, 0.5175], ["H", "2i", 0.4412, 0.0106, 0.3861], ["H", "2i", 0.4948, 0.1304, 0.0913], ["H", "2i", 0.4697, 0.527, 0.869], ["H", "2i", 0.4648, 0.7445, 0.7082], ["C", "2i", 0.081, 0.7576, 0.9533], ["C", "2i", 0.1436, 0.2851, 0.3832], ["C", "2i", 0.1548, 0.0492, 0.8663], ["C", "2i", 0.1901, 0.8423, 0.3699], ["C", "2i", 0.2752, 0.3506, 0.5348], ["C", "2i", 0.3259, 0.9377, 0.2984], ["C", "2i", 0.4022, 0.4125, 0.1514], ["C", "2i", 0.4353, 0.2306, 0.1872], ["P", "2i", 0.2251, 0.1106, 0.2138], ["O", "2i", 0.1311, 0.6067, 0.9212], ["O", "2i", 0.251, 0.0768, 0.7815]], "relaxed_in": "r²SCAN+rVV10", "starting_structure": "a measured one from the Crystallography Open Database"}, "values": {"band_gap_eV": 4.37, "gap_type": "direct", "valence_top_at": "zone-boundary point k = (0, 0, 0.5)", "conduction_bottom_at": "zone-boundary point k = (0, 0, 0.5)", "least_direct_gap_eV": 4.37, "band_gap_with_spin_orbit_eV": 4.36}, "ground_state": {"method": "r²SCAN+rVV10", "program": "dft", "energy_above_hull_meV_per_atom": 162, "band_gap_eV": 3.51, "magnetic_order": "none"}, "notes_on_the_results": {"notes": ["The gap with spin–orbit coupling is HSE06's, less the 0.01 eV that the coupling takes from the gap in r²SCAN on this structure.", "The remaining notes are on the crystal's structure and ground state.", "Its volume ends 6% smaller than in the measured structure from which it began. The calculation leaves out thermal and zero-point expansion."]}, "run_times": {"this_property": ["HSE06 single point with band energies (53 atoms, 12 k-points, bands at 8 k-points): 34 s on 16 vCPUs (AMD EPYC).", "r²SCAN single point, 2 runs (53 atoms): 7 s (24 k-points) and 10 s (96 k-points) on 16 vCPUs (AMD EPYC).", "r²SCAN single point with band energies, 2 runs (53 atoms, 24 k-points): 7 s (bands at 7 k-points) and 16 s (bands at 106 k-points) on 16 vCPUs.", "r²SCAN+SOC single point with band energies (53 atoms, 24 k-points, with a search for the band edges over many further k-points): 23 s on 16 vCPUs (Intel Xeon).", "Together these used 26 vCPU-minutes.", "Of these, the runs added for a study of the band edges with spin–orbit coupling (methods run: r²SCAN, r²SCAN+SOC) used 17 vCPU-minutes.", "A calculation may also rest on runs that weren't added for it."]}}